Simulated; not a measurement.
{"formula": "Nb2CoGe", "space_group": "P2_1/m", "property": "orbital make-up of the electronic states", "method": {"name": "r²SCAN, with Löwdin's projections of the states", "program": "our DFT code", "known_error": "In our tests on 61 crystals, our DFT code and VASP agreed within 0.05 eV on a centre and 1 point on a share nine times in ten, but another choice of orbitals often changes a share by 10 to 60% of itself, and typically moves a centre by 0.1 eV, or by 0.3 for an early metal's d and 0.7 for a metal's p."}, "notes": ["Our DFT code projects the states on free atoms' orbitals, made orthogonal by Löwdin's method, and our own script averages over energy, so counts and shares are approximate.", "A shell's centre is the mean energy of the middle 80% of its filled states, over all its element's atoms, and its marks are the means around their 10% and 90% points. Its count includes its share of the bonds, so a formally empty shell has one too.", "Energies are from the Fermi level, and states are counted down to −12 eV, or −17 for Nb 4d, Ge 4s and Ge 4p. A shell may have gaps between its marks, so its centre is a mean and needn't be a level. Weight in a distant band can pull a mark far out, and the centre too.", "Densities of states are of both spins, and are converged to about 5%, except beside narrow peaks and in dips. Those at the Fermi level are averaged over about 0.1 eV, so beside a steep edge they take in its tail.", "The rest of the states lies in shells that aren't named, such as most elements' outer s, or in no orbital, as between the atoms. Most metals' empty p shells aren't projected on, so their neighbours' counts and shares take in part of that weight.", "The remaining notes are on the crystal's structure and ground state.", "r²SCAN puts the magnetic metals Cr, Fe and Co too low in energy beside many of their compounds, so one that has been made can seem unstable, most of all where that element is among its competing phases.", "r²SCAN can give a metal moments that are too large, or that the real one lacks, and can choose the wrong order."], "caution": "The crystal's structure or ground state is in some doubt; see the notes after the results.", "values": {"filled_shells": {"Nb 4d": {"electrons_per_atom": 4.3, "centre_eV": -2.37, "lower_mark_eV": -5.2, "upper_mark_eV": -0.6}, "Co 3d": {"electrons_per_atom": 7.7, "centre_eV": -2.55, "lower_mark_eV": -4.0, "upper_mark_eV": -0.9}, "Ge 4s": {"electrons_per_atom": 1.3, "centre_eV": -9.59, "lower_mark_eV": -10.5, "upper_mark_eV": -5.1}, "Ge 4p": {"electrons_per_atom": 3.0, "centre_eV": -3.65, "lower_mark_eV": -5.6, "upper_mark_eV": -1.2}}, "states_at_the_fermi_level_per_eV_per_atom": 0.65, "mean_states_per_eV_per_atom_in_ranges_from_the_fermi_level": {"−1.5 to 0 eV": 0.83, "−0.3 to 0 eV": 0.62, "0 to 0.3 eV": 0.64, "0 to 1.5 eV": 0.69}, "shares_at_the_fermi_level_percent": {"Nb 4d": 57, "Co 3d": 32, "Ge 4p": 6, "Ge 4s": 1, "the rest": 5}, "states_at_the_fermi_level_per_eV_per_atom_of_its_element": {"Nb 4d": 0.73, "Co 3d": 0.83, "Ge 4s": 0.014, "Ge 4p": 0.15}}, "structure": {"cell": {"a": 5.124, "b": 3.657, "c": 7.139, "beta": 111.12}, "sites": [["Nb", "2e", 0.2034, 0.25, 0.4197], ["Nb", "2e", 0.7334, 0.25, 0.9313], ["Co", "2e", 0.1322, 0.25, 0.8024], ["Ge", "2e", 0.6319, 0.25, 0.2899]], "relaxed_in": "r²SCAN", "starting_structure": "a calculated one from the Alexandria database"}, "ground_state": {"method": "r²SCAN", "program": "our DFT code", "energy_above_hull_meV_per_atom": 105, "magnetic_order": "antiferromagnetic"}, "notes_on_the_results": {"notes": ["Within 1.5 eV of the Fermi level the density of states, per eV and atom and averaged over about 0.1 eV, is highest (1.09) at the lower end of that range. Within 1.5 eV of the Fermi level it is lowest (0.61) at −0.15 eV.", "The remaining notes are on the crystal's structure and ground state.", "In its magnetic order, a distortion shifts atoms by up to 0.02 Å, which is averaged out in the structure that is given."]}, "run_times": {"this_property": ["Our DFT code, r²SCAN single point with density of states, 2 runs (32 atoms, 144 k-points, 700-point k-mesh for the density of states, spin-polarised): 12 to 19 min each on 16 vCPUs."]}}